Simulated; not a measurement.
{"formula": "BaZrTeO6", "space_group": "P-31c", "property": "phonon spectrum", "method": {"name": "harmonic phonons by finite displacements in r²SCAN", "program": "The DFT code for the forces and phonopy 4.13 for the interpolation, with our own scripts for the force constants and sums", "known_error": "In our tests of r²SCAN on insulators without moments, the highest optical frequency at Γ, without any longitudinal shift, was typically 1.3% from the measured one (91 crystals) and the entropy at 298 K 1.2% (62), with nine in ten within about 6 and 4%, but one soft polar mode was 30% too low."}, "notes": ["The force constants are from frozen waves at 4 distinct wavevectors, on a superlattice that is at least 10 Å across.", "The LO–TO splitting is from Born charges and ε∞ found by perturbation theory with r²SCAN.", "The optical frequencies at Γ are without the shift of the longitudinal modes.", "The sums over the modes are given whether or not the crystal survives to each temperature, and leave out anharmonicity and thermal expansion.", "An instability between the calculated wavevectors could be missed, as could a weak one to a uniform strain.", "The Debye temperature is that of a Debye spectrum with the same mean frequency, and can lie far from the usual one, which rests on the sound waves.", "The dispersion's lines are in the reciprocal axes of the conventional cell, and run from Γ up to the wave that doubles the primitive cell. A point with * is interpolated, which is least sure for the lowest branches, and can make a real mode imaginary. At ζ = 0 the longitudinal modes have their shift for that direction.", "The values leave out spin–orbit coupling.", "The remaining notes are on the crystal's structure and ground state.", "The gap in r²SCAN is typically 20 to 30% too narrow, by our tests."], "structure": {"cell": {"a": 5.452, "c": 11.33}, "sites": [["Ba", "2b", 0, 0, 0], ["Zr", "2c", "1/3", "2/3", 0.25], ["Te", "2d", "2/3", "1/3", 0.25], ["O", "12i", 0.0236, 0.3977, 0.6527]], "relaxed_in": "r²SCAN", "starting_structure": "a calculated one from the Alexandria database"}, "values": {"has_imaginary_modes": false, "highest_frequency_cm-1": 706, "optical_frequencies_at_gamma_cm-1": [59, 59, 76, 76, 87, 88, 93, 93, 120, 133, 140, 177, 177, 190, 190, 223, 234, 261, 276, 283, 283, 286, 286, 328, 328, 333, 333, 430, 430, 438, 438, 490, 490, 491, 491, 522, 545, 545, 551, 556, 556, 594, 634, 634, 636, 637, 641, 641, 674, 686, 687], "highest_longitudinal_frequency_at_gamma_cm-1": 706, "frequencies_at_zone_boundary_cm-1": {"M": [18, 51, 55, 66, 79, 79, 94, 98, 99, 109, 113, 123, 173, 176, 183, 185, 213, 219, 231, 233, 233, 238, 251, 251, 272, 275, 319, 323, 351, 358, 444, 445, 454, 472, 477, 479, 518, 524, 546, 553, 569, 578, 580, 591, 596, 599, 630, 637, 638, 653, 680, 680, 689, 700], "A": [36, 36, 36, 36, 58, 58, 88, 88, 88, 88, 120, 120, 144, 144, 184, 184, 184, 184, 231, 231, 270, 270, 284, 284, 284, 284, 331, 331, 331, 331, 434, 434, 434, 434, 490, 490, 490, 490, 550, 550, 550, 550, 553, 553, 637, 637, 638, 638, 638, 638, 674, 674, 687, 687], "L": [48, 48, 57, 57, 72, 72, 95, 95, 109, 109, 117, 117, 174, 174, 184, 184, 216, 216, 230, 230, 237, 237, 251, 251, 273, 273, 321, 321, 355, 355, 444, 444, 463, 463, 478, 478, 524, 524, 550, 550, 563, 563, 592, 592, 597, 597, 632, 632, 646, 646, 682, 682, 693, 693]}, "dispersion_cm-1": {"(ζ, 0, 0)": {"ζ = 0": [0, 0, 0, 59, 59, 76, 76, 87, 89, 93, 106, 120, 133, 140, 177, 177, 190, 190, 223, 234, 261, 276, 283, 286, 286, 307, 328, 333, 333, 341, 430, 438, 438, 464, 490, 491, 491, 522, 535, 545, 551, 556, 556, 594, 603, 634, 636, 637, 641, 641, 674, 686, 687, 706], "ζ = 1/4*": [32, 41, 53, 68, 76, 78, 84, 90, 97, 98, 121, 125, 129, 136, 183, 184, 192, 203, 231, 235, 244, 257, 279, 281, 281, 285, 324, 328, 347, 351, 434, 439, 451, 469, 484, 485, 521, 526, 530, 542, 558, 564, 578, 594, 599, 618, 632, 637, 639, 655, 658, 689, 690, 702], "ζ = 1/2": [18, 51, 55, 66, 79, 79, 94, 98, 99, 109, 113, 123, 173, 176, 183, 185, 213, 219, 231, 233, 233, 238, 251, 251, 272, 275, 319, 323, 351, 358, 444, 445, 454, 472, 477, 479, 518, 524, 546, 553, 569, 578, 580, 591, 596, 599, 630, 637, 638, 653, 680, 680, 689, 700]}, "(ζ, ζ, 0)": {"ζ = 0": [0, 0, 0, 59, 59, 76, 76, 87, 89, 93, 106, 120, 133, 140, 177, 177, 190, 190, 223, 234, 261, 276, 283, 286, 286, 307, 328, 333, 333, 341, 430, 438, 438, 464, 490, 491, 491, 522, 535, 545, 551, 556, 556, 594, 603, 634, 636, 637, 641, 641, 674, 686, 687, 706], "ζ = 1/3*": [57, 57, 69, 69, 97, 97, 98, 102, 104, 104, 112, 117, 179, 179, 183, 184, 207, 207, 212, 212, 233, 233, 266, 266, 284, 288, 307, 307, 354, 360, 441, 441, 462, 466, 477, 487, 518, 518, 564, 564, 565, 569, 569, 571, 602, 602, 632, 632, 654, 658, 679, 679, 691, 691], "ζ = 1/2": [18, 51, 55, 66, 79, 79, 94, 98, 99, 109, 113, 123, 173, 176, 183, 185, 213, 219, 231, 233, 233, 238, 251, 251, 272, 275, 319, 323, 351, 358, 444, 445, 454, 472, 477, 479, 518, 524, 546, 553, 569, 578, 580, 591, 596, 599, 630, 637, 638, 653, 680, 680, 689, 700]}, "(0, 0, ζ)": {"ζ = 0": [0, 0, 0, 59, 59, 76, 76, 87, 93, 93, 120, 120, 140, 145, 177, 177, 190, 190, 230, 234, 261, 276, 283, 283, 286, 286, 328, 328, 333, 333, 430, 430, 438, 438, 490, 490, 491, 491, 545, 545, 551, 554, 556, 556, 634, 634, 636, 637, 641, 641, 674, 674, 686, 687], "ζ = 1/4*": [19, 19, 31, 51, 51, 79, 81, 81, 92, 92, 120, 120, 142, 145, 179, 179, 188, 188, 230, 233, 264, 274, 283, 283, 285, 285, 329, 329, 332, 332, 431, 431, 437, 437, 490, 490, 491, 491, 546, 546, 552, 554, 554, 554, 635, 635, 636, 637, 640, 640, 674, 674, 686, 687], "ζ = 1/2": [36, 36, 36, 36, 58, 58, 88, 88, 88, 88, 120, 120, 144, 144, 184, 184, 184, 184, 231, 231, 270, 270, 284, 284, 284, 284, 331, 331, 331, 331, 434, 434, 434, 434, 490, 490, 490, 490, 550, 550, 550, 550, 553, 553, 637, 637, 638, 638, 638, 638, 674, 674, 687, 687]}}, "density_of_states": {"bin_width_cm-1": 40, "percent_of_modes": [1, 9, 9, 4, 6, 8, 6, 5, 6, 0, 2, 6, 4, 8, 7, 7, 5, 6]}, "mean_frequency_cm-1": 355, "mean_frequency_by_element_cm-1": {"Ba": 89, "Zr": 222, "Te": 250, "O": 439}, "debye_temperature_of_the_mean_frequency_K": 681, "widest_gap_cm-1": 69, "branch_groups": [{"branches": 30, "range_cm-1": [0, 361], "kinetic_energy_percent": {"O": 46, "Ba": 20, "Zr": 18, "Te": 16}}, {"branches": 24, "range_cm-1": [430, 706], "kinetic_energy_percent": {"O": 92}}], "zero_point_energy_meV_per_atom": 66.0, "vibrational_free_energy_meV_per_atom": {"50 K": 66, "100 K": 63, "200 K": 52, "298 K": 34, "600 K": -59, "1000 K": -237}, "vibrational_entropy_J_per_K_mol_atoms": {"50 K": 2.4, "100 K": 6.7, "200 K": 14.7, "298 K": 21.5, "600 K": 36.4, "1000 K": 48.5}, "isochoric_heat_capacity_J_per_K_mol_atoms": {"50 K": 4.1, "100 K": 8.5, "200 K": 15.0, "298 K": 18.9, "600 K": 23.1, "1000 K": 24.2}, "isochoric_specific_heat_at_298_K_J_per_g_K": 0.377, "mean_on_site_force_constant_N_per_m": {"Ba": 79, "Zr": 370, "Te": 737, "O": 215}, "rms_displacement_along_one_axis_at_298_K_Å": {"Ba": 0.103, "Zr": 0.087, "Te": 0.075, "O": 0.102}, "rms_displacement_along_one_axis_at_0_K_Å": {"Ba": 0.04, "Zr": 0.037, "Te": 0.031, "O": 0.059}, "rms_displacement_by_axis_at_298_K_Å": {"Ba": {"c": 0.083, "perpendicular to c": 0.112}, "Zr": {"c": 0.11, "perpendicular to c": 0.073}, "Te": {"c": 0.083, "perpendicular to c": 0.07}, "O": {"c": 0.105, "perpendicular to c": 0.101}}}, "ground_state": {"method": "r²SCAN", "program": "dft", "energy_above_hull_meV_per_atom": 12, "magnetic_order": "none"}, "notes_on_the_results": {"notes": ["The zone's boundary is listed only where a wave doubles the cell. The softest mode there has 57% of its kinetic energy on Ba, 21% on Zr and 14% on O, and moves the atoms mostly perpendicular to c. Ba moves furthest."]}, "run_times": {"this_property": ["r²SCAN single point (18 atoms, 72 k-points): 16 s on 4 vCPUs (AMD EPYC).", "r²SCAN single point, 47 runs: from 8 s (18 atoms, 72 k-points) to 29 s (36 atoms, 36 k-points) on 16 vCPUs (AMD EPYC), summing to 15 min.", "r²SCAN DFPT permittivity and Born charges with their ground state (18 atoms, 48 k-points, further k-points of its own for the field's response): 13 s on 16 vCPUs (AMD EPYC).", "phonopy, phonon spectrum and thermal properties from given force constants (18 atoms): 6 s on 4 vCPUs (AMD EPYC).", "phonopy, phonon density of states from given force constants (18 atoms): 3 s on 4 vCPUs (AMD EPYC).", "phonopy, phonon dispersion from given force constants (18 atoms): 2 s on 4 vCPUs (AMD EPYC).", "Together these used 4.0 vCPU-hours."]}}